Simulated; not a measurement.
{"formula": "ZrVBr6", "space_group": "P-31m", "property": "band gap", "method": {"name": "HSE06, without phonons or spin–orbit coupling", "program": "dft", "known_error": "In our tests on 44 magnetic insulators of 3d metals, HSE06 missed the measured gap, mostly an edge of absorption, by 0.7 eV on average, and was usually too wide."}, "notes": ["Whether the gap is direct is judged in the zone of the magnetic cell, which is twice as large as the crystal's primitive cell and folds its bands.", "HSE06 can hold up moments and open a false gap in a compound that is really a metal, as many with one d electron or a mixed valence are.", "The remaining notes are on the crystal's structure and ground state.", "r²SCAN+U+rVV10 can choose the wrong magnetic order, or give one to a crystal that really has none."], "values": {"band_gap_eV": 2.44, "gap_type": "indirect", "least_direct_gap_eV": 2.48, "sizes_of_the_largest_moments_within_atomic_spheres_μB": {"V": 2.48}}, "structure": {"cell": {"a": 6.601, "c": 6.391}, "sites": [["Zr", "1a", 0, 0, 0], ["V", "1b", 0, 0, 0.5], ["Br", "6k", 0.317, 0, 0.251]], "relaxed_in": "r²SCAN+U+rVV10 (U = 1 eV on V)", "starting_structure": "a calculated one from the Open Quantum Materials Database"}, "ground_state": {"method": "r²SCAN+U+rVV10", "program": "dft", "energy_above_hull_meV_per_atom": 17, "band_gap_eV": 1.73, "magnetic_order": "antiferromagnetic"}, "run_times": {"this_property": ["HSE06 single point with band energies (16 atoms, 32 k-points, bands at 5 k-points, spin-polarised): 2.2 min on 16 vCPUs (Intel Xeon)."]}}